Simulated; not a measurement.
{"formula": "Cd5OS4", "space_group": "I-4m2", "property": "electric field gradients and quadrupole couplings", "method": {"name": "r²SCAN", "program": "dft", "known_error": "In our tests on 74 crystals, 83 quadrupole couplings of various elements lay typically 10% from the measured ones, and within 25% four times in five, though small ones can be far off."}, "notes": ["The gradients are for atoms at rest. Vzz is the tensor's principal value of largest size. A coupling is the size of eQVzz/h, for the isotope's tabulated quadrupole moment Q (Stone, IAEA, INDC(NDS)-0833, 2021). A site's number counts its element's sites in the structure's order.", "The remaining notes are on the crystal's structure and ground state.", "The gap of an oxide of Zn, Cd, In or tetravalent Sn in r²SCAN is often half the real one."], "caution": "Some of these results are doubtful; see the notes after them.", "structure": {"cell": {"a": 4.093, "c": 27.639}, "sites": [["Cd", "2a", 0, 0, 0], ["Cd", "4e", 0, 0, 0.2165], ["Cd", "4e", 0, 0, 0.3913], ["O", "2c", 0, 0.5, 0.25], ["S", "4f", 0, 0.5, 0.0543], ["S", "4f", 0, 0.5, 0.6627]], "relaxed_in": "r²SCAN", "starting_structure": "a calculated one, made by putting other elements into a structure from the Materials Project or the Crystallography Open Database and relaxing it with the learned potential PET-OMat"}, "values": {"sites": {"Cd1": {"Vzz_1e21_V_per_m2": -1.29, "asymmetry": 0.0}, "Cd2": {"Vzz_1e21_V_per_m2": 6.38, "asymmetry": 0.99}, "Cd3": {"Vzz_1e21_V_per_m2": -1.27, "asymmetry": 0.03}, "O": {"Vzz_1e21_V_per_m2": -6.55, "asymmetry": 0.0, "Vzz_axis": "along c", "isotope": "17O", "quadrupole_coupling_size_MHz": 4.05, "highest_NQR_line_MHz": 1.22}, "S1": {"Vzz_1e21_V_per_m2": 0.73, "asymmetry": 0.02, "isotope": "33S", "quadrupole_coupling_size_MHz": 1.22, "highest_NQR_line_MHz": 0.611}, "S2": {"Vzz_1e21_V_per_m2": 2.22, "asymmetry": 0.85, "isotope": "33S", "quadrupole_coupling_size_MHz": 3.72, "highest_NQR_line_MHz": 2.07}}}, "ground_state": {"method": "r²SCAN", "program": "dft", "energy_above_hull_meV_per_atom": 48, "magnetic_order": "none"}, "notes_on_the_results": {"notes": ["By Löwdin's projections, O's p orbital along the axis of Vzz holds 1.86 electrons, and the two across it 1.73 each on average. These counts move charge from anions to cations, so they compare only between sites with like neighbours, and to about 0.03 electron. In our tests an imbalance of under 0.2 electron followed the gradient poorly.", "Where the asymmetry is near 1, Vzz's sign and axis say little."]}, "run_times": {"this_property": ["r²SCAN single point with electric field gradients (10 atoms, 243 k-points): 14 s on 4 vCPUs (AMD EPYC).", "r²SCAN single point (10 atoms, 243 k-points): 19 s on 4 vCPUs (AMD EPYC).", "Together these used 2.2 vCPU-minutes."]}}